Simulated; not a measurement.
{"formula": "TeSe2O6", "space_group": "R3", "property": "phonon spectrum", "method": {"name": "harmonic phonons by finite displacements in r²SCAN+rVV10", "program": "Our DFT code for the forces and phonopy 4.13 for the interpolation, with our own scripts for the force constants and sums", "known_error": "In our tests of r²SCAN, 11 of 136 crystals with a measured structure had an imaginary mode, and in 7 crystals whose lowest mode was at 20i to 73i cm⁻¹, VASP's lay within 9 cm⁻¹ of it."}, "notes": ["The force constants are from frozen waves at 4 distinct wavevectors, on a superlattice that is at least 10 Å across.", "The LO–TO splitting is from Born charges and ε∞ found by perturbation theory in our DFT code with r²SCAN.", "The zone's boundary is listed only where a wave doubles the cell.", "The dispersion's lines are in the reciprocal axes of the conventional cell, and run from Γ up to the wave that doubles the primitive cell. A point with * is interpolated, which is least sure for the lowest branches, and can make a real mode imaginary. At ζ = 0 the longitudinal modes have their shift for that direction. A mode with * that lies below the lowest calculated one may be the interpolation's own error.", "A negative frequency is an imaginary one.", "Wavevectors q are in the reciprocal axes of the conventional cell.", "The values leave out spin–orbit coupling.", "The remaining notes are on the crystal's structure and ground state.", "The gap in r²SCAN+rVV10 is typically 20 to 30% too narrow, by our tests.", "With spin–orbit coupling a gap in r²SCAN+rVV10 is usually too narrow, so it needn't be nearer the real one than the gap without."], "caution": "Some of these results are doubtful; see the notes after them.", "structure": {"cell": {"a": 5.047, "c": 18.81}, "sites": [["Te", "3a", 0, 0, 0], ["Se", "3a", 0, 0, 0.2242], ["Se", "3a", 0, 0, 0.4431], ["O", "9b", 0.0334, 0.6808, 0.9293], ["O", "9b", 0.0342, 0.3524, 0.0712]], "relaxed_in": "r²SCAN+rVV10", "starting_structure": "a calculated one from the Alexandria database"}, "values": {"has_imaginary_modes": true, "most_imaginary_frequency_cm-1": -155, "most_imaginary_at": "q = (0, 1/2, 1)", "highest_frequency_cm-1": 813, "optical_frequencies_at_gamma_cm-1": [-154, -154, 96, 96, 128, 128, 150, 165, 188, 188, 287, 308, 308, 310, 336, 370, 370, 404, 562, 562, 666, 666, 747, 803], "frequencies_at_zone_boundary_cm-1": {"q = (0, 1/2, 1)": [-155, -22, 38, 45, 92, 101, 109, 126, 140, 143, 159, 173, 196, 252, 265, 314, 342, 353, 377, 385, 398, 583, 610, 651, 749, 781, 795], "q = (0, 0, 3/2)": [-140, -140, 37, 37, 47, 95, 95, 128, 128, 146, 164, 181, 181, 305, 309, 309, 312, 369, 369, 387, 409, 561, 561, 666, 666, 786, 810], "q = (1/2, 0, 1/2)": [-127, 20, 34, 55, 92, 105, 115, 122, 140, 143, 161, 170, 195, 252, 274, 312, 341, 346, 383, 385, 398, 576, 604, 656, 765, 777, 795]}, "dispersion_cm-1": {"(ζ, 0, 0)": {"ζ = 0": [-154, -63, 0, 0, 0, 96, 98, 128, 150, 165, 181, 188, 228, 287, 308, 310, 336, 356, 370, 397, 404, 562, 626, 666, 747, 783, 803], "ζ = 3/4*": [-128, -40, 27, 64, 72, 101, 107, 126, 137, 150, 176, 183, 204, 249, 272, 319, 345, 363, 370, 380, 405, 579, 618, 630, 708, 800, 805], "ζ = 3/2": [-155, -22, 38, 45, 92, 101, 109, 126, 140, 143, 159, 173, 196, 252, 265, 314, 342, 353, 377, 385, 398, 583, 610, 651, 749, 781, 795]}, "(ζ, ζ, 0)": {"ζ = 0": [-154, -63, 0, 0, 0, 96, 98, 128, 150, 165, 181, 188, 228, 287, 308, 310, 336, 356, 370, 397, 404, 562, 626, 666, 747, 783, 803], "ζ = 1/3*": [-111, -72, 16, 64, 87, 97, 120, 127, 132, 143, 156, 172, 192, 256, 262, 312, 322, 348, 386, 388, 394, 589, 601, 649, 741, 782, 812], "ζ = 1/2": [-155, -22, 38, 45, 92, 101, 109, 126, 140, 143, 159, 173, 196, 252, 265, 314, 342, 353, 377, 385, 398, 583, 610, 651, 749, 781, 795]}, "(0, 0, ζ)": {"ζ = 0": [-154, -154, 0, 0, 0, 96, 96, 128, 128, 150, 166, 188, 188, 308, 308, 310, 312, 370, 370, 391, 404, 562, 562, 666, 666, 795, 803], "ζ = 1/2*": [-161, -137, 11, 22, 23, 86, 102, 125, 130, 149, 166, 179, 192, 308, 308, 308, 312, 370, 370, 390, 405, 562, 562, 664, 668, 792, 806], "ζ = 3/4*": [-159, -130, 21, 28, 33, 84, 102, 125, 131, 148, 165, 176, 192, 307, 308, 309, 312, 370, 370, 389, 407, 561, 562, 664, 668, 790, 808], "ζ = 3/2": [-140, -140, 37, 37, 47, 95, 95, 128, 128, 146, 164, 181, 181, 305, 309, 309, 312, 369, 369, 387, 409, 561, 561, 666, 666, 786, 810]}}, "density_of_states": {"bin_width_cm-1": 50, "percent_of_modes": [3, 10, 15, 11, 3, 6, 9, 11, 2, 0, 0, 4, 6, 1, 2, 5, 3], "percent_imaginary": 8.0}, "mean_frequency_cm-1": null, "zero_point_energy_meV_per_atom": null, "vibrational_entropy_J_per_K_mol_atoms": null, "isochoric_heat_capacity_J_per_K_mol_atoms": null}, "ground_state": {"method": "r²SCAN+rVV10", "program": "our DFT code", "energy_above_hull_meV_per_atom": 113, "magnetic_order": "none"}, "notes_on_the_results": {"notes": ["There are imaginary modes at 4 of the 4 wavevectors that were calculated. The lowest calculated mode is 155i cm⁻¹ at q = (0, 1/2, 1). It has 65% of its kinetic energy on O, 19% on Se and 16% on Te. O moves furthest. So the crystal would distort at 0 K, unless zero-point motion prevents it. Heat can make such a structure stable, which harmonic phonons can't show.", "The optical frequencies at Γ are without the shift of the longitudinal modes, which takes none above the highest.", "The sums over the modes don't count as values, since they need every mode to be real. With every imaginary mode, which is 8.0% of all, taken as a real one of the same size, the sums over the zone give a mean frequency of 310 cm⁻¹, a zero-point energy of 57.7 meV per atom, and at 298 K an entropy of 26.0 and a heat capacity of 20.0 J/(K·mol of atoms). The lowest gap in the spectrum runs from 228 to 240 cm⁻¹.", "The remaining notes are on the crystal's structure and ground state.", "Another structure of this formula, one from OQMD in space group P2_1/c, whose strongest bonds, judged by their lengths, form a three-dimensional network, lies 34 meV per atom below the crystal."]}, "run_times": {"this_property": ["Our DFT code, r²SCAN+rVV10 single point (9 atoms, 200 k-points): 11 s on 4 vCPUs (AMD EPYC).", "Our DFT code, r²SCAN+rVV10 single point, 81 runs: from 7 s (9 atoms, 200 k-points) to 16 s (18 atoms, 100 k-points) on 16 vCPUs (AMD EPYC), summing to 16 min.", "Our DFT code, r²SCAN DFPT permittivity and Born charges with their ground state (9 atoms, 128 k-points, further k-points of its own for the field's response): 14 s on 16 vCPUs (AMD EPYC).", "phonopy, phonon spectrum and thermal properties from given force constants (9 atoms): 4 s on 4 vCPUs (AMD EPYC).", "phonopy, phonon density of states from given force constants (9 atoms): 2 s on 4 vCPUs (AMD EPYC).", "phonopy, phonon dispersion from given force constants (9 atoms): 1 s on 4 vCPUs (AMD EPYC).", "Together these used 4.4 vCPU-hours."]}}